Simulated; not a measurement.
{"formula": "UPd2Si2", "space_group": "I4/mmm", "property": "orbital make-up of the electronic states", "method": {"name": "r²SCAN, with Löwdin's projections of the states", "program": "our DFT code", "known_error": "In our tests on 61 crystals, our DFT code and VASP agreed within 0.05 eV on a centre and 1 point on a share nine times in ten, but another choice of orbitals often changes a share by 10 to 60% of itself, and typically moves a centre by 0.1 eV, or by 0.3 for an early metal's d and 0.7 for a metal's p."}, "notes": ["Our DFT code projects the states on free atoms' orbitals, made orthogonal by Löwdin's method, and our own script averages over energy, so counts and shares are approximate.", "A shell's centre is the mean energy of the middle 80% of its filled states, over all its element's atoms, and its marks are the means around their 10% and 90% points. Its count includes its share of the bonds, so a formally empty shell has one too.", "Energies are from the Fermi level, and states are counted down to −12 eV, or −17 for U 6d and Si 3p. A shell may have gaps between its marks, so its centre is a mean and needn't be a level. Weight in a distant band can pull a mark far out, and the centre too.", "In reality the 5f states of U are much changed by spin–orbit coupling and by correlation, which are left out, so their figures are only a rough guide.", "Densities of states are of both spins, and are converged to about 5%, except beside narrow peaks and in dips. Those at the Fermi level are averaged over about 0.1 eV, so beside a steep edge they take in its tail.", "The rest of the states lies in shells that aren't named, such as most elements' outer s, or in no orbital, as between the atoms. Most metals' empty p shells aren't projected on, so their neighbours' counts and shares take in part of that weight.", "The d shell of U is wide enough to take in part of the neighbours' states, so its weight in the filled states and at the Fermi level can be too high.", "The remaining notes are on the crystal's structure and ground state.", "A partly filled 5f shell has several states in r²SCAN, and a calculation can end in one that is up to 0.1 eV per atom above the lowest, with another gap and another ranking of the magnetic orders. In our tests, r²SCAN's volumes for metals with moments on uranium ran from 4% too small to 7% too large.", "DFT can miss strong correlation in the 5f bands of uranium, so the real states at the Fermi level may be quite different.", "r²SCAN can give a metal moments that are too large, or that the real one lacks, and can choose the wrong order."], "caution": "The crystal's structure or ground state is in some doubt; see the notes after the results.", "values": {"filled_shells": {"U 6d": {"electrons_per_atom": 2.7, "centre_eV": -2.97, "lower_mark_eV": -8.3, "upper_mark_eV": -0.4}, "U 5f": {"electrons_per_atom": 2.9, "centre_eV": -0.46, "lower_mark_eV": -2.1, "upper_mark_eV": -0.2}, "Pd 4d": {"electrons_per_atom": 9.2, "centre_eV": -3.8, "lower_mark_eV": -5.6, "upper_mark_eV": -1.7}, "Si 3p": {"electrons_per_atom": 2.8, "centre_eV": -3.51, "lower_mark_eV": -6.5, "upper_mark_eV": -0.6}}, "states_at_the_fermi_level_per_eV_per_atom": 0.66, "mean_states_per_eV_per_atom_in_ranges_from_the_fermi_level": {"−1.5 to 0 eV": 0.92, "−0.3 to 0 eV": 1.06, "0 to 0.3 eV": 0.63, "0 to 1.5 eV": 0.73}, "shares_at_the_fermi_level_percent": {"U 5f": 43, "Pd 4d": 19, "Si 3p": 16, "U 6d": 15, "the rest": 7}, "states_at_the_fermi_level_per_eV_per_atom_of_its_element": {"U 6d": 0.48, "U 5f": 1.42, "Pd 4d": 0.32, "Si 3p": 0.27}}, "structure": {"cell": {"a": 4.096, "c": 10.255}, "sites": [["U", "2a", 0, 0, 0], ["Pd", "4d", 0, 0.5, 0.25], ["Si", "4e", 0, 0, 0.3862]], "relaxed_in": "r²SCAN", "starting_structure": "a calculated one from the Materials Project"}, "ground_state": {"method": "r²SCAN", "program": "our DFT code", "energy_above_hull_meV_per_atom": 0, "magnetic_order": "antiferromagnetic"}, "notes_on_the_results": {"notes": ["Within 1.5 eV of the Fermi level the density of states, per eV and atom and averaged over about 0.1 eV, is highest (2.00) at −0.40 eV. It stays above half of that from −0.58 to −0.12 eV. Within 1.5 eV of the Fermi level it is lowest (0.31) at +0.70 eV.", "The remaining notes are on the crystal's structure and ground state.", "The ground state's moments on uranium are the spins alone, without the orbital moments that spin–orbit coupling brings. The real moments on uranium, and their order, may be quite different, and in many such metals they vanish.", "In its magnetic order, a distortion strains the crystal by up to 0.7%, which is averaged out in the structure that is given."]}, "run_times": {"this_property": ["Our DFT code, r²SCAN single point with density of states (10 atoms, 405 k-points, 2,601-point k-mesh for the density of states, spin-polarised): 70 s on 16 vCPUs (AMD EPYC)."]}}